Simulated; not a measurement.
{"formula": "K2SeS5", "space_group": "P1", "property": "band gap", "method": {"name": "HSE06, without phonons or spin–orbit coupling, but for the values that name the coupling", "program": "dft", "known_error": "In our tests on 150 semiconductors to which it gave 1 to 4 eV, HSE06 missed the measured gap by 0.3 eV on average, and was up to about 1 eV too narrow in ionic ones."}, "notes": ["HSE06's band edges were sought on its k-mesh, at points where the ground state's bands lie at or near their edges, and where its own levels pointed to a narrower gap. So a place that symmetry doesn't fix is usually taken from those bands, and is only rough.", "Coordinates of k are in the reciprocal axes of the conventional cell."], "values": {"band_gap_eV": 2.15, "gap_type": "indirect", "valence_top_at": "zone-boundary point k = (0, 0, 0.5)", "conduction_bottom_at": "near k = (0.15, 0.22, 0.25)", "least_direct_gap_eV": 2.33, "least_direct_gap_at": "near k = (0.13, 0.27, 0.38)", "band_gap_with_spin_orbit_eV": 2.12}, "structure": {"cell": {"a": 6.483, "b": 6.524, "c": 6.843, "alpha": 64.25, "beta": 69.31, "gamma": 87.05}, "sites": [["K", "1a", 0, 0, 0], ["K", "1a", 0.4369, 0.4611, 0.0614], ["Se", "1a", 0.7345, 0.0424, 0.6151], ["S", "1a", 0.2574, 0.9662, 0.5039], ["S", "1a", 0.513, 0.0153, 0.9455], ["S", "1a", 0.5498, 0.8472, 0.4995], ["S", "1a", 0.7318, 0.4205, 0.3788], ["S", "1a", 0.9349, 0.4856, 0.05]], "relaxed_in": "r²SCAN+rVV10", "starting_structure": "a calculated one from the Alexandria database"}, "ground_state": {"method": "r²SCAN+rVV10", "program": "dft", "energy_above_hull_meV_per_atom": 103, "band_gap_eV": 1.46, "magnetic_order": "none"}, "notes_on_the_results": {"notes": ["The gap with spin–orbit coupling is HSE06's, less the 0.03 eV that the coupling takes from the gap in r²SCAN on this structure."]}, "run_times": {"this_property": ["HSE06 single point with band energies (8 atoms, 64 k-points, bands at 2 k-points): 34 s on 16 vCPUs (Intel Xeon).", "r²SCAN single point (8 atoms, 48 k-points): 12 s on 4 vCPUs (Intel Xeon).", "r²SCAN single point (8 atoms, 180 k-points): 12 s on 16 vCPUs (Intel Xeon).", "r²SCAN single point with band energies (8 atoms, 48 k-points, bands at 156 k-points): 8 s on 16 vCPUs (Intel Xeon).", "r²SCAN single point with band energies, 2 runs (8 atoms, 48 k-points): 13 s (bands at 31 k-points) and 16 s (bands at 30 k-points) on 4 vCPUs (Intel Xeon).", "r²SCAN+SOC single point with band energies (8 atoms, 48 k-points, with a search for the band edges over many further k-points): 31 s on 16 vCPUs (Intel Xeon).", "Together these used 25 vCPU-minutes.", "Of these, the runs added for a study of the band edges with spin–orbit coupling (methods run: r²SCAN, r²SCAN+SOC) used 16 vCPU-minutes.", "A calculation may also rest on runs that weren't added for it."]}}